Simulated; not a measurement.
{"formula": "MoO3", "space_group": "Pnma", "property": "relaxed structure and ground state", "method": {"name": "vdW-DF2", "program": "VASP 6.6.1", "in_general": "The crystal is relaxed with density functional theory in VASP, a plane-wave PAW code, using vdW-DF2, a nonlocal van der Waals functional, with spin. DFT starts from a learned potential's guess (PET-MAD or PET-OMat) where that lies near the starting structure, and from the starting structure too where the guess goes far. A few collinear magnetic orders are tried wherever a moment survives, and the relaxation keeps the starting symmetry unless such an order lowers it. All this is at 0 K, for perfectly ordered crystals, without zero-point energy, spin–orbit coupling or a Hubbard U. VASP gives the energies, forces and stresses, and our own optimiser moves the atoms and the cell, with the stress corrected for the finite cutoff."}, "structure": {"cell": {"a": 14.784, "b": 3.736, "c": 4.004}, "sites": [["Mo", "4c", 0.1036, 0.25, 0.0758], ["O", "4c", 0.0882, 0.25, 0.5161], ["O", "4c", 0.2181, 0.25, 0.0343], ["O", "4c", 0.4345, 0.25, 0.4989]], "relaxed_in": "vdW-DF2", "starting_structure": "a measured one from the Crystallography Open Database", "before_relaxation": {"space_group": "Pnma", "cell": {"a": 13.86, "b": 3.697, "c": 3.962}, "sites": [["Mo", "4c", 0.1013, 0.25, 0.085], ["O", "4c", 0.0881, 0.25, 0.5211], ["O", "4c", 0.2212, 0.25, 0.0348], ["O", "4c", 0.4361, 0.25, 0.5019]]}}, "values": {"volume_Å3_per_atom": 13.82, "density_g_per_cm3": 4.32, "formation_energy_eV_per_atom": -2.235, "band_gap_eV": 1.88, "least_direct_gap_eV": 2.7, "magnetic_order": "none"}, "measured": ["Measured at an unlisted temperature: a = 13.860 Å, b = 3.697 Å and c = 3.962 Å (Sitepu, Powder Diffraction, 2009; COD 9014987). The relaxed volume is 8.9% larger. In the measured cell, the relaxed fractional coordinates put every atom within 0.05 Å of its measured place."], "notes_on_the_results": {"notes": ["Relaxed MoO₃: space group Pnma, 16 atoms in the primitive cell, 13.82 Å³ per atom, 4.32 g/cm³", "Neighbours: Mo has 6 O (4 at 1.70 to 1.98 and 2 at 2.25 to 2.52 Å) [MoO₆ octahedron, uneven bonds, angles 72 to 106°]. O1 has 2 Mo at 1.78 and 2.25 Å (167° apart). O2 has 1 Mo at 1.70 Å. O3 has 3 Mo (2 at 1.98 and 1 at 2.52 Å, the nearest two 142° apart). The shortest Mo–Mo distance is 3.64 Å.", "The strongest bonds, judged by their lengths, form layers, and the shortest contact between those is O–O at 2.90 Å.", "Formation energy: −2.235 eV per atom, from bcc Mo (space group Im-3m) and O₂ molecules.", "Magnetism: no moments survive from a start with parallel spins.", "Band gap (vdW-DF2): 1.88 eV, indirect, from the zone-boundary point k = (0, 0.5, 0.5) to Γ. The least direct gap is 2.70 eV, at Γ. Here k is in the reciprocal axes of the conventional cell."]}, "run_times": {"this_calculation": ["VASP, vdW-DF2 single point (16 atoms, 24 k-points, spin-polarised, light settings): 52 s on 32 vCPUs (AMD EPYC).", "The learned potential PET-OMat, finite-difference Hessian to precondition DFT's relaxation, 2 runs (16 atoms): 7 to 10 s each on 4 vCPUs (AMD EPYC).", "VASP, vdW-DF2 relaxation, 2 runs (16 atoms): 3.5 min (24 k-points, 7 steps) and 3.6 min (80 k-points, 3 steps) on 32 vCPUs (Intel Xeon).", "VASP, vdW-DF2 single point with band energies (16 atoms, 36 k-points, bands at 98 k-points): 2.0 min on 32 vCPUs (AMD EPYC).", "Together these used 5.4 vCPU-hours."]}}